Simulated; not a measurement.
{"defect": "interstitial O", "place": "2.1 Å from the electrode's outer plane at interface 1", "stack": "amorphous Al₂O₃ between Mo(110) electrodes", "series": ["Interstitial O, in a stack of amorphous Al₂O₃ between Mo(110) electrodes, by its depth", "Interstitial O at the interface, for amorphous Al₂O₃ between electrodes, by the electrode", "Interstitials at interface 1, in a stack of amorphous Al₂O₃ between Mo(110) electrodes, by the element"], "model": "The clean cell has 245 atoms and an area of 112 Å², with sides of 10.3 and 10.9 Å. It repeats the electrode and the oxide with no vacuum, so it's a shorted capacitor with two interfaces, whose outer planes of metal are 18.4 Å apart. The electrode is 5 atomic planes of bcc Mo(110). It has r²SCAN's lattice. The oxide has its exact formula, with no further oxygen for the electrode. So thin a glass lies partly in layers along the electrodes. The learned potential PET-MAD melted the oxide and cooled it over 19 ps to its bulk's density, with springs that kept the electrode whole and the layers from mixing. r²SCAN took the lowest of 3 such stacks, moved oxygen between its faces and its middle to let out a frozen charge, tried 56 local disturbances on it (none of the last round lowered it by over 0.06 eV), and relaxed its atoms and period. It is one model, and a real interface has many structures. A barrier comes from a straight line through the oxide's inner potentials, extended towards the metal, though in a glass they can bend. ", "method": "Plane-wave PAW DFT, with waves that fade out about a cutoff of 510 eV and end at 561, a shifted 2×2×1 k-mesh and 0.2 eV of Gaussian smearing, extrapolated to none. The meta-GGA r²SCAN relaxed all the atoms. The screened hybrid HSE06, the meta-GGA LAK and the GGA PBEsol are single points on its structures. Each functional's last run had a search for lower electronic states, and a free spin unless a note says otherwise. A hybrid gives the oxide the widest gap of these, and is the least suited to the metal. The learned potential PET-MAD tried it in 14 voids of this region, and relaxed 30 more starts around the best. r²SCAN relaxed 3 of the resulting forms. Before r²SCAN's lowest form was chosen, another learned potential relaxed 64 distortions of the best so far, and r²SCAN relaxed 1 of the new forms that it gave. The lattice is the clean stack's. Every formation energy includes r²SCAN's step to a 4×4×1 mesh, which is −0.03 eV. The oxide's band edges are its bulk's in the same functional, lined up by the potential at its inner atoms. A glass's lie in the tails of its bands. The cell is neutral, so any charge on the defect comes from the electrodes, whose Fermi level sets it. Every value is for this cell's 8.9 × 10¹³ defects per cm², with no correction to a lone defect. Inside the oxide that density favours smaller charges, lowers a positive defect's levels and raises a negative one's. No value has vibrations or temperature.", "known_errors": "Against 10 measured barriers for electrons, in stacks with stoichiometric interfaces, HSE06 was 1.34 eV off on average (42% of their size), mostly too low. That failed our check, as it did no better between like cases than predicting no change. Against 8 measured barriers for electrons, in stacks with oxidised interfaces, HSE06 was 0.80 eV off on average (25% of their size), mostly too low. That failed our check, as it did no better between like cases than predicting no change. A defect's shift of the barrier had the measured sign in 9 of 9 cases in HSE06, as a median over sites, though 7 of those medians were under 0.1 eV. No formation energy or size of a shift was checked. Where this model's barriers differ from a real gate's, a defect inside the oxide can take another charge there, and its energy differs by about its charge times that. In r²SCAN, doubling the cell's area (at one k-point) lowered the formation energies of charged defects inside the oxide by 0.07 to 0.21 eV in HfO₂ (four cases, averaging 3.5% of their mean size) and by 0.4 to 0.5 eV in SiO₂ (three, 23%). It moved two in amorphous Al₂O₃ by −0.1 and +0.7 eV, the second of which had rebuilt the small cell's glass, and two at an interface by up to 0.06 eV. A harder search, from other random starts, agreed within 0.02 eV in 22 of 23 sampled cases, and lowered one O vacancy in a glass by 1.4 eV (23%). Both used only PET-MAD. Further starts from another learned potential lowered 5 of 50 cases by over 0.1 eV, by a median of 0.4 eV (19%) and up to 4.8, and the method says whether this case had those. No search annealed, so a lower form can still be missed, above all in a glass.", "conventions": "A formation energy exchanges atoms with O₂ molecules. Edges and peaks count from the Fermi level, and the near atoms' places from the defect, with z rising through the oxide from interface 1 to 2. The barrier runs from the Fermi level to the oxide's conduction edge. The bands' shift fades towards a far electrode because the two are shorted. The barrier's shift follows that of the bands back to the nearer interface, and a positive one raises the electrode's effective work function. A peak is one in the density of Kohn–Sham states on the oxide's atoms near the defect, between −5 and +2.8 eV, and isn't a charge transition level. An orbital of both spins that lay wholly on those atoms would count as two states.", "formation_energy_eV": {"HSE06": -4.15, "LAK": -4.39, "r²SCAN": -4.52, "PBEsol": -4.21}, "electron_barrier_of_the_clean_interface_eV": {"HSE06": 1.88, "LAK": 1.63, "r²SCAN": 1.53, "PBEsol": 1.1}, "shift_of_that_barrier_eV": {"HSE06": -0.06, "LAK": -0.06, "r²SCAN": -0.05, "PBEsol": -0.05}, "agreement_of_the_functionals": {"formation_energy": "the same sign in all, with a spread of 0.37 eV, or 9% of its mean size", "shift_of_the_barrier": "the same sign in all, with a spread of 0.01 eV"}, "relaxed_structure": {"r²SCAN": {"bonds_angstrom": {"O246": {"Al232": 1.72, "Al136": 1.77, "Mo76": 2.19}}, "largest_move_of_a_host_atom_angstrom": {"within 5 Å": 0.27, "beyond": 0.07}, "near_atoms_angstrom": {"O246": [0.0, 0.0, 0.0], "Al232": [-1.54, -0.63, 0.43], "Al136": [1.11, 1.38, 0.09], "Mo76": [-0.21, 0.28, -2.16], "O231": [-1.54, -2.29, -0.2], "O126": [-0.99, 1.88, 1.81], "O90": [2.36, 0.73, 1.33], "O147": [-2.77, 0.59, 0.03], "Al199": [-1.81, 2.22, 0.19], "O204": [-2.0, -0.6, 2.11], "O114": [1.08, -2.84, 1.07], "Mo80": [2.47, -0.49, -2.08], "O201": [1.15, 3.0, 0.95], "Al160": [2.45, -2.37, 0.05], "Mo65": [-0.06, -2.54, -2.28], "Al148": [-0.55, -3.46, 0.66], "Mo72": [-0.51, 2.87, -2.08]}}}, "electrons": {"HSE06": {"oxide_edges_nearest_the_defect_in_the_clean_stack_eV": {"valence": -3.56, "conduction": 1.87}, "those_edges_as_the_layer_of_defects_shifts_them_eV": {"valence": -3.62, "conduction": 1.82}, "peaks_that_it_adds_in_that_gap": "none found", "bader_electrons_gained_by_the_electrode": -0.61, "bader_charges": {"O246": -1.65, "Al232": 2.56, "Al136": 2.19, "Mo76": 0.17}, "their_changes_from_the_clean_stack": {"Al232": 0.51, "Al136": 0.61, "Mo76": 0.77}, "spin_on_the_near_atoms_muB": 0.0, "shift_of_the_oxide's_bands_eV_by_distance_from_that_interface": {"4 Å": -0.06, "7 Å": -0.04, "10 Å": -0.04, "12 Å": -0.03, "15 Å": -0.02}}, "LAK": {"oxide_edges_nearest_the_defect_in_the_clean_stack_eV": {"valence": -2.86, "conduction": 1.62}, "those_edges_as_the_layer_of_defects_shifts_them_eV": {"valence": -2.92, "conduction": 1.57}, "peaks_that_it_adds_in_that_gap": "none found", "bader_electrons_gained_by_the_electrode": -0.51, "bader_charges": {"O246": -1.65, "Al232": 2.58, "Al136": 2.18, "Mo76": 0.17}, "their_changes_from_the_clean_stack": {"Al232": 0.56, "Al136": 0.69, "Mo76": 0.72}, "spin_on_the_near_atoms_muB": 0.0, "shift_of_the_oxide's_bands_eV_by_distance_from_that_interface": {"4 Å": -0.06, "7 Å": -0.05, "10 Å": -0.04, "12 Å": -0.03, "15 Å": -0.02}}, "r²SCAN": {"oxide_edges_nearest_the_defect_in_the_clean_stack_eV": {"valence": -2.84, "conduction": 1.53}, "those_edges_as_the_layer_of_defects_shifts_them_eV": {"valence": -2.89, "conduction": 1.48}, "peaks_that_it_adds_in_that_gap": "none found", "bader_electrons_gained_by_the_electrode": -0.56, "bader_charges": {"O246": -1.64, "Al232": 2.57, "Al136": 2.18, "Mo76": 0.17}, "their_changes_from_the_clean_stack": {"Al232": 0.54, "Al136": 0.63, "Mo76": 0.74}, "spin_on_the_near_atoms_muB": 0.0, "shift_of_the_oxide's_bands_eV_by_distance_from_that_interface": {"4 Å": -0.05, "7 Å": -0.04, "10 Å": -0.03, "12 Å": -0.03, "15 Å": -0.02}}, "PBEsol": {"oxide_edges_nearest_the_defect_in_the_clean_stack_eV": {"valence": -2.52, "conduction": 1.1}, "those_edges_as_the_layer_of_defects_shifts_them_eV": {"valence": -2.57, "conduction": 1.05}, "peaks_that_it_adds_in_that_gap": "none found", "bader_electrons_gained_by_the_electrode": -0.54, "bader_charges": {"O246": -1.6, "Al232": 2.51, "Al136": 2.08, "Mo76": 0.16}, "their_changes_from_the_clean_stack": {"Al232": 0.55, "Al136": 0.56, "Mo76": 0.67}, "spin_on_the_near_atoms_muB": 0.0, "shift_of_the_oxide's_bands_eV_by_distance_from_that_interface": {"4 Å": -0.05, "7 Å": -0.04, "10 Å": -0.03, "12 Å": -0.02, "15 Å": -0.02}}}, "run_times": ["survey of an interstitial's places with the learned potential PET-MAD (246 atoms): 163 s on 16 vCPUs (AMD EPYC).", "search of the defect's forms with the learned potential PET-MAD (246 atoms): 590 s on 16 vCPUs (AMD EPYC).", "relaxation with r²SCAN, 5 runs (245 to 246 atoms): 64 to 583 s each on 16 vCPUs (AMD EPYC, Intel Xeon).", "single point with r²SCAN, 4 runs (245 to 246 atoms): 315 to 1,343 s each on 16 vCPUs (AMD EPYC).", "relaxations with a learned potential, and not DFT (246 atoms): 15 s on one shared H100.", "single point with HSE06, 2 runs (245 to 246 atoms): 140 to 159 s each on one H200.", "single point with LAK, 2 runs (245 to 246 atoms): 856 to 1,833 s each on 16 vCPUs (AMD EPYC).", "single point with PBEsol, 2 runs (245 to 246 atoms): 399 to 720 s each on 16 vCPUs (AMD EPYC, Intel Xeon)."]}